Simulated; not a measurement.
{"formula": "Hf2ZrRh3", "space_group": "P4/mmm", "property": "electric field gradients and quadrupole couplings", "method": {"name": "r²SCAN", "program": "dft", "known_error": "In our tests on 74 crystals, 83 quadrupole couplings of various elements lay typically 10% from the measured ones, and within 25% four times in five, though small ones can be far off."}, "notes": ["The gradients are for atoms at rest. Vzz is the tensor's principal value of largest size. A coupling is the size of eQVzz/h, for the isotope's tabulated quadrupole moment Q (Stone, IAEA, INDC(NDS)-0833, 2021). A site's number counts its element's sites in the structure's order.", "Spin–orbit coupling is left out, which can move the gradients at and beside Hf. In our tests it moved some heavy elements' by next to nothing, and Bi's in Bi₂Se₃ by over half."], "caution": "Some of these results are doubtful; see the notes after them.", "values": {"sites": {"Hf": {"Vzz_1e21_V_per_m2": 1.24, "asymmetry": 0.0, "Vzz_axis": "along c", "isotope": "177Hf", "quadrupole_coupling_size_MHz": 101, "highest_NQR_line_MHz": 21.7}, "Zr": {"Vzz_1e21_V_per_m2": -5.17, "asymmetry": 0.0, "isotope": "91Zr", "quadrupole_coupling_size_MHz": 22.0, "highest_NQR_line_MHz": 6.6}, "Rh1": {"Vzz_1e21_V_per_m2": -2.7, "asymmetry": 0.0}, "Rh2": {"Vzz_1e21_V_per_m2": -2.13, "asymmetry": 0.0}}}, "structure": {"cell": {"a": 3.174, "c": 10.383}, "sites": [["Hf", "2g", 0, 0, 0.3355], ["Zr", "1a", 0, 0, 0], ["Rh", "1d", 0.5, 0.5, 0.5], ["Rh", "2h", 0.5, 0.5, 0.1869]], "relaxed_in": "r²SCAN", "starting_structure": "a calculated one from the Alexandria database"}, "ground_state": {"method": "r²SCAN", "program": "dft", "energy_above_hull_meV_per_atom": 74, "magnetic_order": "none"}, "notes_on_the_results": {"notes": ["At Zr, Rh1 and Rh2, a coarser mesh of k-points may change the gradient by up to a quarter, or by 0.04 × 10²¹ V/m² where it is small."]}, "run_times": {"this_property": ["r²SCAN single point with electric field gradients (6 atoms, 3,888 k-points): 17 s on 16 vCPUs (AMD EPYC).", "r²SCAN single point with electric field gradients (6 atoms, 1,734 k-points): 22 s on 4 vCPUs (AMD EPYC).", "Together these used 6.0 vCPU-minutes."]}}